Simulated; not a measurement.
{"formula": "NbVFe4", "space_group": "F-43m", "property": "magnetocrystalline anisotropy and orbital moments", "method": {"name": "r²SCAN with spin–orbit coupling, by second variation with a local stand-in for r²SCAN's exchange–correlation kernel in the spins' response", "program": "dft", "known_error": "We haven't tested its orbital moments against measurements."}, "notes": ["Orbital moments are means over a site's atoms, within atomic spheres, in second variation, and positive where parallel to the atom's spin.", "The finest k-mesh has 512 points, with 55 empty bands and a smearing of 0.1 eV.", "The remaining notes are on the crystal's structure and ground state.", "r²SCAN puts the magnetic metals Cr, Fe and Co too low in energy beside many of their compounds, so one that has been made can seem unstable, most of all where that element is among its competing phases.", "r²SCAN can give a metal moments that are too large, or that the real one lacks, and can choose the wrong order."], "caution": "The crystal's structure or ground state is in some doubt; see the notes after the results.", "values": {"anisotropy_constant_MJ_per_m3": null, "spin_magnetisation_T": 0.81, "orbital_moments_μB": {"spins along a": {"Nb": -0.028, "V": -0.067, "Fe": 0.054}}}, "structure": {"cell": {"a": 6.784}, "sites": [["Nb", "4a", 0, 0, 0], ["V", "4c", 0.25, 0.25, 0.25], ["Fe", "16e", 0.6248, 0.6248, 0.6248]], "relaxed_in": "r²SCAN", "starting_structure": "a calculated one from the Alexandria database"}, "ground_state": {"method": "r²SCAN", "program": "dft", "energy_above_hull_meV_per_atom": 107, "magnetic_order": "ferrimagnetic", "kind_of_order_is_decided_in_this_method": false}, "notes_on_the_results": {"notes": ["In the calculated order, spins are parallel out to 2.40 Å, and opposed in all of the Fe–V pairs at 2.81 Å. The real crystal's pattern can be another.", "Spin–orbit coupling is added to the collinear state by second variation. In r²SCAN the spin moments within atomic spheres are Nb −0.74, V −2.05, Fe 2.28 μB.", "The crystal and its order are cubic, so to second order in the coupling no direction is favoured. The fourth-order constant that is left isn't calculated. In a metal it is usually some hundredths of a MJ/m³, but can be much more where an atom has a large orbital moment.", "The remaining notes are on the crystal's structure and ground state.", "The magnetic order is undecided, since the lowest states are too close to rank with confidence."]}, "run_times": {"this_property": ["r²SCAN single point with force-theorem magnetic anisotropy (6 atoms, 8×8×8 k-mesh, spin-polarised): 33 s on 4 vCPUs (AMD EPYC)."]}}